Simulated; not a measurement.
{"formula": "Rb2WF6", "space_group": "P-3m1", "property": "magnetic ground state among collinear orders", "method": {"name": "r²SCAN+U (U = 3 eV on W)", "program": "dft", "known_error": "On oxides and halides with a U in our tests, it told rightly whether a magnet has a net moment or is an antiferromagnet in 158 of 184, missed measured ordered moments by 0.3 μB on average, and gave an order to 10 of 11 that really have none. Its competing phases and elements may have used any of our builds. Put on one zero, their energies agreed within 0.13 meV per atom in nine of ten, but about one magnetic run in fifty ended in another state."}, "notes": ["The moments are spins alone, and a site's is that within a sphere whose radius is about 0.4 of its atom's shortest bond. That holds only a third to three quarters of a 4d or 5d ion's spin.", "The values with spin–orbit coupling rest on a further run, with no atom moved and the spins started along c. All the others leave it out.", "The gap in r²SCAN+U may be too narrow, but a U on Mo or W can also open a gap in a crystal that is really a metal.", "The magnetic orders were compared without spin–orbit coupling, which is strong on W, and can change which is lowest."], "caution": "Some of these results are doubtful; see the notes after them.", "structure": {"cell": {"a": 6.005, "c": 4.82}, "sites": [["Rb", "2d", "1/3", "2/3", 0.2978], ["W", "1a", 0, 0, 0], ["F", "6i", 0.1574, 0.8426, 0.7686]], "relaxed_in": "r²SCAN+U (U = 3 eV on W)", "starting_structure": "a calculated one, made by putting other elements into a structure from the Materials Project or the Crystallography Open Database and relaxing it with the learned potential PET-OMat"}, "values": {"magnetic_order": "ferromagnetic", "kind_of_order_is_decided_in_this_method": false, "net_moment_μB_per_formula_unit": 2.0, "magnetisation_T": 0.15, "site_moments_μB": {"W": 0.95, "F": 0.03}, "with_spin_orbit": {"sizes_of_spin_moments_μB": {"W": 0.91}, "net_spin_moment_μB_per_formula_unit": 1.93}, "without_it_on_the_same_k_points": {"sizes_of_spin_moments_μB": {"W": 0.95}, "net_spin_moment_μB_per_formula_unit": 2.0}, "list_of_orders": [{"order": "spins opposed in none of the W–W pairs at 4.82 Å and 2/3 at 6.00 Å", "energy_meV_per_magnetic_atom": -0.2}, {"order": "spins opposed in all of the W–W pairs at 4.82 Å and 2/3 at 6.00 Å", "energy_meV_per_magnetic_atom": -0.1}, {"order": "parallel spins", "energy_meV_per_magnetic_atom": 0}, {"order": "spins opposed in all of the W–W pairs at 4.82 Å and none at 6.00 Å", "energy_meV_per_magnetic_atom": 0.0}]}, "ground_state": {"method": "r²SCAN+U", "program": "dft", "energy_above_hull_meV_per_atom": 0}, "notes_on_the_results": {"notes": ["By their coarse meshes of k-points, the list's energies can be several meV off.", "The lowest orders that were compared lie within 1 meV per magnetic atom of each other, so in this method the crystal would order only below about 10 K, if at all, unless other pairs of spins couple more strongly.", "The lowest calculated mixture of competing phases rests on the fitted energy of W, with which that metal's compounds are usually off by 0.1 eV for each of its atoms, and seldom by over 0.3. Alloys and other metal-rich compounds of W are left out in r²SCAN+U, and one of them might lower the mixture.", "The magnetic order is undecided, since the lowest states are too close to rank with confidence. One of them has opposed spins and no net moment, and the values are for another.", "No state is clearly lower than this one, of those found from five collinear starts. The list's distances and energies, per W, are from rougher runs with fewer k-points, on the structure relaxed from parallel spins. With the full k-points, and relaxed only where that promised a gain, the best other state lies 0.2 meV per W lower. That is so slight that parallel spins are shown by convention. The gap depends on the order: in r²SCAN+U and on the same k-points, another state, with opposed spins and no net moment, has a gap that is 0.06 eV wider. In the rougher runs, an opposed order at −0.1 meV per W has a gap in r²SCAN+U that is 0.14 eV wider than parallel spins'. The list leaves out the state without moments, which lies at +2172.", "The electrons with a U may settle in several states, and this is the lowest that a search found in this cell."]}}